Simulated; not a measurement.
{"formula": "Zn2In2S5", "space_group": "R3m", "property": "relaxed structure and ground state", "method": {"name": "vdW-DF3-opt2", "program": "VASP 6.6.1", "in_general": "The crystal is relaxed with density functional theory in VASP, a plane-wave PAW code, using vdW-DF3-opt2, a nonlocal van der Waals functional, with spin. DFT starts from a learned potential's guess (PET-MAD or PET-OMat) where that lies near the starting structure, and from the starting structure too where the guess goes far. A few collinear magnetic orders are tried wherever a moment survives, and the relaxation keeps the starting symmetry unless such an order lowers it. All this is at 0 K, for perfectly ordered crystals, without zero-point energy, spin–orbit coupling or a Hubbard U. VASP gives the energies, forces and stresses, and our own optimiser moves the atoms and the cell, with the stress corrected for the finite cutoff."}, "structure": {"cell": {"a": 3.879, "c": 45.721}, "sites": [["Zn", "3a", 0, 0, 0], ["Zn", "3a", 0, 0, 0.1692], ["In", "3a", 0, 0, 0.4071], ["In", "3a", 0, 0, 0.5851], ["S", "3a", 0, 0, 0.0969], ["S", "3a", 0, 0, 0.2232], ["S", "3a", 0, 0, 0.3521], ["S", "3a", 0, 0, 0.4883], ["S", "3a", 0, 0, 0.9509]], "relaxed_in": "vdW-DF3-opt2", "starting_structure": "a calculated one from the Materials Project", "before_relaxation": {"space_group": "R3m", "cell": {"a": 3.922, "c": 46.897}, "sites": [["Zn", "3a", 0, 0, 0], ["Zn", "3a", 0, 0, 0.1711], ["In", "3a", 0, 0, 0.4051], ["In", "3a", 0, 0, 0.5868], ["S", "3a", 0, 0, 0.094], ["S", "3a", 0, 0, 0.2259], ["S", "3a", 0, 0, 0.3517], ["S", "3a", 0, 0, 0.4911], ["S", "3a", 0, 0, 0.9521]]}}, "values": {"volume_Å3_per_atom": 22.07, "density_g_per_cm3": 4.35, "formation_energy_eV_per_atom": -0.648, "band_gap_eV": 0.06, "least_direct_gap_eV": 0.06, "magnetic_order": "none"}, "notes_on_the_results": {"notes": ["Relaxed Zn₂In₂S₅: space group R3m, 9 atoms in the primitive cell, 22.07 Å³ per atom, 4.35 g/cm³", "Neighbours: Zn1 and Zn2 have 4 S at 2.24 to 2.47 Å [ZnS₄ tetrahedron, angles 106 to 113°]. In1 has 4 S (3 at 2.48 and 1 at 2.51 Å) [InS₄ tetrahedron, angles 103 to 115°]. In2 has 6 S (3 at 2.59 and 3 at 2.69 Å) [InS₆ octahedron, angles 85 to 97°]. S1 has 3 In at 2.48 Å. S2 and S5 have 1 Zn at 2.24 to 2.47 Å and 3 In at 2.59 to 2.69 Å. S3 has 3 Zn at 2.40 Å and 1 In at 2.51 Å. S4 has 3 Zn at 2.33 Å. The shortest Zn–Zn distance is 3.88 Å and In–In 3.88 Å.", "The strongest bonds, judged by their lengths, form layers, and the shortest contact between those is Zn–S at 3.31 Å.", "Formation energy: −0.648 eV per atom, from hcp Zn (space group P6_3/mmc), tetragonal In (space group I4/mmm) and orthorhombic S₈ (space group Fddd).", "Magnetism: no moments. No lower state came from starting with parallel spins.", "Band gap (vdW-DF3-opt2): 0.06 eV, direct, at Γ. The valence bands are as high at the zone-boundary point k = (0, 0, 1.5), to within 0.01 eV. Here k is in the reciprocal axes of the conventional cell."]}, "run_times": {"this_calculation": ["VASP, vdW-DF3-opt2 single point, 3 runs (9 atoms, light settings): from 42 s (128 k-points) to 91 s (128 k-points, spin-polarised) on 16 vCPUs, summing to 3.5 min.", "The learned potential PET-OMat, finite-difference Hessian to precondition DFT's relaxation, 2 runs (9 atoms): 8 to 10 s each on 4 vCPUs (AMD EPYC).", "VASP, vdW-DF3-opt2 relaxation, 2 runs (9 atoms): 3.1 min (121 k-points, 4 steps) and 3.4 min (256 k-points, 3 steps) on 16 vCPUs.", "VASP, vdW-DF3-opt2 single point with band energies (9 atoms, 256 k-points, bands at 101 k-points): 3.0 min on 16 vCPUs (AMD EPYC).", "Together these used 3.5 vCPU-hours."]}}